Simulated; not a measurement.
{"formula": "K2IrBr4F2", "space_group": "C2/m", "property": "altermagnetism and spin splitting", "method": {"name": "r²SCAN+rVV10", "program": "dft", "known_error": "Its classing of a given order agreed with a second analysis for all 137 antiferromagnets in our tests, so it is as sure as the calculated order and structure."}, "notes": ["These values belong to the calculated collinear order, which may well not be the real one, and another order would have others.", "In the calculated order, spins are parallel out to 6.52 Å, and opposed in all of the Ir–Ir pairs at 6.59 Å and in half at 7.05 Å. The real crystal's pattern can be another.", "The values leave out spin–orbit coupling.", "The remaining notes are on the crystal's structure and ground state.", "Without a U, the gap in r²SCAN+rVV10 of a compound with moments on an open d shell can be several times too narrow.", "The magnetic orders were compared without spin–orbit coupling, which is strong on Ir, and can change which is lowest.", "r²SCAN+rVV10 can choose the wrong magnetic order, or give one to a crystal that really has none."], "caution": "The crystal's structure or ground state is in some doubt; see the notes after the results.", "structure": {"cell": {"a": 9.204, "b": 10.679, "c": 6.518, "beta": 134.24}, "sites": [["K", "4h", 0, 0.1919, 0.5], ["Ir", "2a", 0, 0, 0], ["Br", "4g", 0, 0.2335, 0], ["Br", "4i", 0.3165, 0, 0.507], ["F", "4i", 0.1461, 0, 0.8818]], "relaxed_in": "r²SCAN+rVV10", "starting_structure": "a calculated one from the Alexandria database"}, "values": {"is_altermagnet": false, "largest_spin_moment_within_a_sphere_μB": 0.45}, "ground_state": {"method": "r²SCAN+rVV10", "program": "dft", "energy_above_hull_meV_per_atom": 26, "magnetic_order": "antiferromagnetic", "kind_of_order_is_decided_in_this_method": false}, "notes_on_the_results": {"notes": ["It isn't an altermagnet, since a translation takes one spin's atoms to the other's, which makes the two spins' bands the same at every k-point. None of the orders that were searched is one.", "The remaining notes are on the crystal's structure and ground state.", "The magnetic order is undecided, since the orders that were compared may have ended in different structures or states.", "The pattern of the opposed spins is in doubt, since the order that was lowest in rougher runs seems to lack a change of structure by which the ground state gained.", "Against the structure on which the magnetic orders were first compared, the lowest one's relaxation strains the crystal by up to 8.0% and shifts atoms by up to 0.43 Å."]}}